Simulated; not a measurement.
{"formula": "MgNiRuGe", "space_group": "F-43m", "property": "plasma frequency and Fermi velocity", "method": {"name": "r²SCAN", "program": "The DFT code and BoltzTraP2 26.3.1", "known_error": "In our tests on 28 metals, its plasma frequencies missed the measured ones by 13% in the median and were mostly too high, most of all in the magnets Fe and FeSn, at 1.7 and 2.6 times the measured."}, "notes": ["BoltzTraP2 interpolated the bands from 145 irreducible k-points. The sums over the Fermi surface are at 300 K, without spin–orbit coupling. The plasma frequency is Drude's, unscreened. All electrons are taken to have one mean free path λ, which isn't calculated. Correlations that make electrons heavier are left out."], "structure": {"cell": {"a": 5.946}, "sites": [["Mg", "4a", 0, 0, 0], ["Ni", "4c", 0.25, 0.25, 0.25], ["Ru", "4d", 0.75, 0.75, 0.75], ["Ge", "4b", 0.5, 0.5, 0.5]], "relaxed_in": "r²SCAN", "starting_structure": "a calculated one from the Open Quantum Materials Database"}, "values": {"plasma_frequency_eV": 4.56, "rms_fermi_velocity_1e5_m_per_s": 4.8, "resistivity_times_mean_free_path_1e-16_ohm_m2": 13.6}, "ground_state": {"method": "r²SCAN", "program": "dft", "energy_above_hull_meV_per_atom": 110, "magnetic_order": "none"}, "notes_on_the_results": {"notes": ["On their own k-mesh, these sums have 0.45 states per eV and atom at the Fermi level."]}, "run_times": {"this_property": ["r²SCAN single point with band energies, 3 runs (4 atoms, 1,024 k-points): from 5 s (bands at 56 k-points) to 11 s (bands at 320 k-points) on 4 vCPUs (AMD EPYC), summing to 24 s.", "BoltzTraP2, band interpolation and Boltzmann transport, 2 runs (4 atoms, 5 bands): 14 s (56 irreducible k-points) and 15 s (145 irreducible k-points) on 4 vCPUs (AMD EPYC).", "Together these used 3.5 vCPU-minutes."]}}